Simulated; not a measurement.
{"title": "HF turning NH₂ into NH₃, with NH₃ as the proton's relay, on GaN(10-10), with one NH₂ on each top Ga and one H on each top N", "sort": "an anion's removal by an acid", "process": "chemical etching, by neutral molecules or atoms in a vacuum, with no ions, light or solvent", "equation": "*Ga + *NH₂ + HF(g) + NH₃(g) → *Ga–F + NH₃(g) + NH₃(g)", "notation": "A star marks an atom that is bound to the rest of the solid, a dot a dangling bond, and (g) one molecule or atom in the gas.", "surface": "GaN(10-10), with one NH₂ on each top Ga and one H on each top N.", "molecules": ["HF, hydrogen fluoride", "NH₃, ammonia"], "series": [{"series": "A molecule parts over two of the surface's atoms (the etchant: HF; the surface: GaN(10-10), with one NH₂ on each top Ga and one H on each top N; the atoms to which its halves are drawn: Ga and NH₂)", "what_changes": "the proton's relay", "here": "NH₃"}, {"series": "A molecule parts over two of the surface's atoms (the etchant: HF; the proton's relay: NH₃; the atoms to which its halves are drawn: a cation and NH₂)", "what_changes": "the surface and its site", "here": "GaN(10-10), with one NH₂ on each top Ga and one H on each top N; Ga and NH₂"}], "method": {"slab": "The slab was cut from the bulk crystal, with 4 bilayers and the same ending on its back. That and the lowest 2 bilayers are held. The best arrangements from annealing with the learned potential PET-MAD-S were at most 0.01 eV lower in DFT. For this record DFT relaxed all but the 72 held atoms of the slab's 144 (Ga₄₈N₆₀H₃₆), in a periodic cell of 10.85 by 10.35 Å at 118° (0.99 nm²) that is 30 Å high. The cell's sides and the held atoms' places were set beforehand, with our DFT code, another plane-wave PAW code.", "dft": "Plane-wave PAW DFT in VASP 6.6.1, with a cutoff of 500 eV, the Γ point alone, Gaussian smearing of 0.01 eV and a dipole correction. Each gas is one molecule in a box, at the same cutoff. The PAW datasets are VASP's F_GW_new, Ga_d, H_GW and N_GW_new, whose projectors are applied in real space on slabs. Structures were converged on r²SCAN+rVV10's own forces, to 0.03 eV/Å unless a doubt says otherwise, by our optimiser, in which a learned potential only chooses the next point. Each energy is then a single point from a fresh start, with its total moment held at a whole number. Where a closed shell on a slab had orbitals that polarise easily, or a narrow gap, a start with opposed moments was tried too, and a triplet if that won, if the gap was narrow or, in r²SCAN+rVV10, if one atom had filled and empty levels close together. A molecule with a small gap was tried at other total moments. Other methods began from r²SCAN+rVV10's moments, and on a slab kept an open shell's total. The lowest state is given, and that search can miss a lower one. The values in HSE06-D3(BJ), rev-vdW-DF2 and RPBE are such single points on r²SCAN+rVV10's structures, and not those methods' own minima or saddles. RPBE has no dispersion term, so can put a state that dispersion binds, as it does a large adsorbed molecule, far too high. Short launches in RPBE start each run, seed its spins, and print the charges of r²SCAN+rVV10's orbitals, which they then hold still. Their energies and forces, of which VASP can warn, aren't used. HSE06's exact exchange is on VASP's coarser grid (PRECFOCK = Fast), which by an estimate puts about 1% of such cases off by 0.02 to 0.05 eV, or over 10% of a small value.", "search": "Paths were searched with the potential PET-MAD (PET-MAD-S 1.6, learned from r²SCAN without spin), with D3(BJ) added. From 3 choices of reacting atoms it relaxed 179 poses with the bonds half made, tried to climb from 26 of them to saddles, and drove the bonds from 16 other starts, and found 31 paths, repeats included. The choices were of these sorts: over two bonded atoms; over two atoms that aren't bonded. 8 of the lowest paths were then tried in DFT. The record gives one that runs downhill from the gas if there is one, and otherwise the lowest, preferring those without side reactions. Each saddle has a negative curvature in DFT, and was followed down on both sides. A lower path, or another reaction altogether, may exist. Any barrier between the gas and the path's start wasn't searched for in DFT. Beside those counts, a second search from 37 new starts, with another learned potential, offered DFT two further paths. The lowest product was also sought by a second search, from new starts.", "zero_point_terms": "They are harmonic, from the vibrations of 14 atoms at and around the reacting bonds, with all the others held. DFT's are from central differences of 0.03 Å, which soften the turning of an X–H, so that a free H₂'s or HF's reads up to about 200i cm⁻¹. "}, "known_errors": ["This sort of step hasn't been checked against measurements. Where 17 saddles from the same search were set against experiments, mostly for small molecules on silicon and metals, r²SCAN+rVV10's energy from the gas was off by 0.38 eV on average (70% of their mean size), and too low in 16. These checks, and any counts of repeated searches, are from calculations in our DFT code, another code. The quickest 26 of 28 steps that were searched afresh in both codes had the same sort of outcome, though in one a search found only a part of the path. Their r²SCAN+rVV10 barriers and other energies differed by a mean 0.018 eV (under 2%), and by at most 0.05 eV but for two reaction energies (0.13 and 0.28 eV), whose searches probably found different products. The other 2 weren't compared.", "In a random 44 steps with a whole barrier, a harder search from another seed moved that by a mean 0.04 eV (3%), and lowered no highest saddle by over 0.05 eV, but in two it found only a barrier 0.3 or 0.5 eV (5 or 48%) higher. Of eight with a partial or stray path, it lowered one by 1.05 eV (75% of those barriers' mean). Of 11 with no barrier, it gave a saddle in one. ", "Energies are electronic ones, extrapolated to no smearing, with no zero-point, thermal or entropy terms and no spin–orbit coupling. They hold for this slab and coverage, and the slab's size wasn't varied for this case."], "doubts": ["Some of these results are doubtful; see the notes after them."], "reacting_bonds": {"mechanism_searched": "The molecule's F goes to Ga. Its H goes to NH₂, which leaves as NH₃. The proton goes by way of NH₃, which takes it and gives up one of its own.", "site_and_mechanism": "over two bonded atoms", "bonds_to_form": ["Ga85–F145", "N147–H146", "N97–H148"], "bonds_to_break": ["F145–H146", "N147–H148"], "bonds_free_to_break_or_stay": ["N97–Ga85"]}, "outcome": "Two saddles were found on the path. The step's largest rise is from intermediate 2 to the products apart.", "values": [{"quantity": "barrier, for a later part of the step", "definition": "The energy of saddle 2 less that of intermediate 2. It's the path's largest rise from a minimum to a later saddle. Each method takes its own largest such value, among the sound states that it calculated, so in HSE06-D3(BJ) and RPBE it's from the path's start to saddle 2.", "eV": {"r²SCAN+rVV10": 0.39, "HSE06-D3(BJ)": 0.46, "rev-vdW-DF2": 0.47, "RPBE": 0.61}, "agreement": "The slab's 3 methods with dispersion span 0.08 eV, or 21% of r²SCAN+rVV10's value.", "zero_point_term_to_add_eV": {"r²SCAN+rVV10": 0.01}}, {"quantity": "saddle's energy from the gas, for a later part of the step", "definition": "The energy of saddle 2 less that of the reactants apart. It's negative where the saddle lies below the gas's level.", "eV": {"r²SCAN+rVV10": -1.2, "HSE06-D3(BJ)": -0.99, "rev-vdW-DF2": -1.0, "RPBE": -0.13}, "agreement": "The slab's 3 methods with dispersion agree on the sign, and span 0.21 eV, or 17% of r²SCAN+rVV10's value. RPBE, without dispersion, has the same sign as r²SCAN+rVV10.", "zero_point_term_to_add_eV": {"r²SCAN+rVV10": 0.24}}, {"quantity": "reverse barrier, for a part of the step", "definition": "The energy of saddle 1 less that of intermediate 2. It's the largest such rise on the way back from the path's end.", "eV": {"r²SCAN+rVV10": 0.19, "HSE06-D3(BJ)": 0.15, "rev-vdW-DF2": 0.13, "RPBE": 0.09}, "agreement": "The slab's 3 methods with dispersion span 0.06 eV, or 32% of r²SCAN+rVV10's value.", "zero_point_term_to_add_eV": {"r²SCAN+rVV10": -0.1}}, {"quantity": "largest rise", "definition": "Each method's own largest rise from one state to a later one, between the reactants and the products, among the states that it calculated. In r²SCAN+rVV10 it's from intermediate 2 to the products apart.", "eV": {"r²SCAN+rVV10": 0.66, "HSE06-D3(BJ)": 0.61, "rev-vdW-DF2": 0.57, "RPBE": 0.63}, "agreement": "The slab's 3 methods with dispersion span 0.09 eV, or 14% of r²SCAN+rVV10's value.", "zero_point_term_to_add_eV": {"r²SCAN+rVV10": -0.21}}, {"quantity": "adsorption energy", "definition": "The energy of the adsorbed complex less that of the reactants apart. It's negative where the gas binds, before it reacts. Only places near the reacting sites were searched.", "eV": {"r²SCAN+rVV10": -1.24, "HSE06-D3(BJ)": -1.12, "rev-vdW-DF2": -1.1, "RPBE": -0.39}, "agreement": "The slab's 3 methods with dispersion agree on the sign, and span 0.14 eV, or 11% of r²SCAN+rVV10's value. RPBE, without dispersion, has the same sign as r²SCAN+rVV10.", "zero_point_term_to_add_eV": {"r²SCAN+rVV10": 0.15}}, {"quantity": "reaction energy", "definition": "The energy of the products apart less that of the reactants apart. It's negative where the step releases energy. The surface after was relaxed from this path's end, and may not be in its lowest form.", "eV": {"r²SCAN+rVV10": -0.93, "HSE06-D3(BJ)": -0.84, "rev-vdW-DF2": -0.9, "RPBE": -1.09}, "agreement": "The slab's 3 methods with dispersion agree on the sign, and span 0.09 eV, or 10% of r²SCAN+rVV10's value. RPBE, without dispersion, has the same sign as r²SCAN+rVV10.", "zero_point_term_to_add_eV": {"r²SCAN+rVV10": 0.02}}, {"quantity": "reaction energy before anything leaves", "definition": "The energy of the path's end less that of the reactants apart.", "eV": {"r²SCAN+rVV10": -1.24, "HSE06-D3(BJ)": -0.99, "rev-vdW-DF2": -1.0, "RPBE": -0.1}, "agreement": "The slab's 3 methods with dispersion agree on the sign, and span 0.25 eV, or 20% of r²SCAN+rVV10's value. RPBE, without dispersion, has the same sign as r²SCAN+rVV10.", "zero_point_term_to_add_eV": {"r²SCAN+rVV10": 0.25}}, {"quantity": "desorption energy of what leaves", "definition": "The energy of the products apart less that of the path's end. It includes the surface's relaxation afterwards, and no barrier to it was searched for.", "eV": {"r²SCAN+rVV10": 0.31, "HSE06-D3(BJ)": 0.16, "rev-vdW-DF2": 0.1, "RPBE": -0.98}, "agreement": "The slab's 3 methods with dispersion agree on the sign, and span 0.21 eV, or 68% of r²SCAN+rVV10's value. RPBE, without dispersion, has the opposite sign to r²SCAN+rVV10.", "zero_point_term_to_add_eV": {"r²SCAN+rVV10": -0.23}}], "notes": ["Where two minima follow each other on the path, the saddle between them wasn't located. They can differ in conformation or in bonding.", "A separate search over sites and conformers found no product of this equation alone that lies more than 0.05 eV below this path's.", "No rate is given, since the barrier or the vibrations that were calculated don't support one."], "states": {"about": "All of these are r²SCAN+rVV10's, unless a key names another method. An atom's number is its place in the cell, and a bonded neighbour is any atom within about 1.3 times the sum of the covalent radii, which at a saddle can be a mere contact. Energies count from the surface before the step, with any arriving gas far away. An imaginary wavenumber is from DFT's curvature along a direction that the optimiser's model gave, so its size is roughly a lower limit. Stiff vibrations are the harmonic ones above 1300 cm⁻¹, of the atoms around the reacting bonds alone. A slab's gap and edges are those of the whole thin slab at its k-points, surface states and underside included, so they aren't the material's own. Where a molecule has no bound empty level, its LUMO is a state of its box. The dipole is the whole cell's, and is positive where its positive end is on top. Bader's charges are from VASP's smooth valence density, in basins that critic2 found, and in tests lay up to 0.23 e from those of our DFT code (about 6% of Si's, and 10% of H's). ", "in_order": [{"state": "the surface before the step", "is": "a minimum", "lengths_Å": {"N97–Ga85": 1.89}, "stiff_vibrations_per_cm": [1574, 3341, 3394, 3513], "bonded_neighbours_Å": {"Ga85": "N97 1.89, N79 1.95, N81 1.96, N91 1.96", "N97": "H98 1.02, H99 1.02, Ga85 1.89"}, "bader_charges_e": {"Ga85": 1.64, "N97": -1.42}, "gap_eV": {"r²SCAN+rVV10": 2.56, "HSE06-D3(BJ)": 3.57}, "band_edges_from_the_vacuum_eV": {"r²SCAN+rVV10": {"highest_filled": -5.09, "lowest_empty": -2.53}, "HSE06-D3(BJ)": {"highest_filled": -5.73, "lowest_empty": -2.15}}, "dipole_e_Å": 0.3}, {"state": "the first arriving gas", "is": "a molecule of HF", "lengths_Å": {"F145–H146": 0.92}, "stiff_vibrations_per_cm": [4055], "bonded_neighbours_Å": {"F145": "H146 0.92", "H146": "F145 0.92"}, "bader_charges_e": {"F145": -0.77, "H146": 0.77}, "homo_lumo_gap_eV": {"r²SCAN+rVV10": 9.72, "HSE06-D3(BJ)": 10.73}}, {"state": "the second arriving gas", "is": "a molecule of NH₃", "lengths_Å": {"N147–H148": 1.01}, "stiff_vibrations_per_cm": [1663, 1665, 3449, 3570, 3574], "bonded_neighbours_Å": {"N147": "H149 1.01, H148 1.01, H150 1.01", "H148": "N147 1.01"}, "bader_charges_e": {"N147": -1.23, "H148": 0.41}, "homo_lumo_gap_eV": {"r²SCAN+rVV10": 6.21, "HSE06-D3(BJ)": 6.75}}, {"state": "the adsorbed complex", "is": "a minimum off the path, the lowest that was found with the gas whole, which may lie at another site", "energy_eV": -1.24, "lengths_Å": {"N147–H146": 1.38, "F145–H146": 1.07, "N147–H148": 1.02, "H149–N100": 1.9, "F145–H120": 2.14}, "bonded_neighbours_Å": {"N100": "H101 1.02, H102 1.03, Ga86 1.91", "H120": "N96 1.02", "F145": "H146 1.07", "H146": "F145 1.07", "N147": "H150 1.01, H148 1.02, H149 1.04", "H148": "N147 1.02", "H149": "N147 1.04"}, "bader_charges_e": {"N100": -1.41, "H120": 0.47, "F145": -0.82, "H146": 0.67, "N147": -1.33, "H148": 0.46, "H149": 0.51, "sum over the atoms from the gas": -0.06}, "gap_eV": {"r²SCAN+rVV10": 2.57, "HSE06-D3(BJ)": 3.58}, "dipole_e_Å": 0.4}, {"state": "the path's start", "is": "a minimum", "energy_eV": -1.53, "lengths_Å": {"Ga85–F145": 4.62, "N147–H146": 1.15, "N97–H148": 1.83, "F145–H146": 1.31, "N147–H148": 1.06, "N97–Ga85": 1.9}, "bonded_neighbours_Å": {"Ga85": "N97 1.90, N79 1.95, N81 1.95, N91 1.96", "N97": "H99 1.02, H98 1.02, Ga85 1.90", "F145": "none", "H146": "N147 1.15", "N147": "H150 1.01, H149 1.04, H148 1.06, H146 1.15", "H148": "N147 1.06"}, "bader_charges_e": {"Ga85": 1.64, "N97": -1.44, "F145": -0.81, "H146": 0.61, "N147": -1.38, "H148": 0.53, "sum over the atoms from the gas": -0.07}, "gap_eV": {"r²SCAN+rVV10": 2.57, "HSE06-D3(BJ)": 3.58}, "dipole_e_Å": 0.38}, {"state": "saddle 1", "is": "a saddle", "energy_eV": -1.4, "lengths_Å": {"Ga85–F145": 4.69, "N147–H146": 1.07, "N97–H148": 1.31, "F145–H146": 1.56, "N147–H148": 1.3, "N97–Ga85": 1.94}, "angles_deg": {"H146–F145–Ga85": 55, "N97–Ga85–F145": 60, "F145–H146–N147": 174, "H148–N147–H146": 109, "N147–H148–N97": 173, "Ga85–N97–H148": 111}, "imaginary_wavenumber_per_cm": 865, "bonded_neighbours_Å": {"Ga85": "N79 1.93, N97 1.94, N81 1.94, N91 1.95", "N97": "H99 1.02, H98 1.03, H148 1.31, Ga85 1.94", "F145": "none", "H146": "N147 1.07", "N147": "H150 1.01, H149 1.03, H146 1.07, H148 1.30", "H148": "N147 1.30, N97 1.31"}, "bader_charges_e": {"Ga85": 1.64, "N97": -1.41, "F145": -0.83, "H146": 0.57, "N147": -1.36, "H148": 0.52}, "gap_eV": {"r²SCAN+rVV10": 2.57, "HSE06-D3(BJ)": 3.59}, "dipole_e_Å": 0.26}, {"state": "intermediate 1", "is": "a minimum", "energy_eV": -1.51, "lengths_Å": {"Ga85–F145": 4.76, "N147–H146": 1.04, "N97–H148": 1.08, "F145–H146": 1.77, "N147–H148": 1.73, "N97–Ga85": 1.97}}, {"state": "intermediate 2", "is": "a minimum", "energy_eV": -1.59, "lengths_Å": {"Ga85–F145": 3.57, "N147–H146": 1.03, "N97–H148": 1.05, "F145–H146": 1.81, "N147–H148": 1.8, "N97–Ga85": 1.98}, "bonded_neighbours_Å": {"Ga85": "N81 1.92, N79 1.92, N91 1.92, N97 1.98", "N97": "H99 1.02, H98 1.04, H148 1.05, Ga85 1.98", "F145": "none", "H146": "N147 1.03", "N147": "H150 1.01, H149 1.02, H146 1.03", "H148": "N97 1.05"}, "bader_charges_e": {"Ga85": 1.64, "N97": -1.41, "F145": -0.84, "H146": 0.51, "N147": -1.34, "H148": 0.54}, "gap_eV": {"r²SCAN+rVV10": 2.57, "HSE06-D3(BJ)": 3.58}, "dipole_e_Å": 0.25}, {"state": "saddle 2", "is": "a saddle", "energy_eV": -1.2, "lengths_Å": {"Ga85–F145": 2.62, "N147–H146": 1.03, "N97–H148": 1.05, "F145–H146": 1.87, "N147–H148": 1.86, "N97–Ga85": 1.99}, "angles_deg": {"H146–F145–Ga85": 105, "N97–Ga85–F145": 67, "F145–H146–N147": 141, "H148–N147–H146": 78, "N147–H148–N97": 170, "Ga85–N97–H148": 106}, "bonded_neighbours_Å": {"Ga85": "N79 1.92, N91 1.93, N81 1.96, N97 1.99", "N97": "H98 1.02, H99 1.03, H148 1.05, Ga85 1.99", "F145": "none", "H146": "N147 1.03", "N147": "H150 1.01, H149 1.02, H146 1.03", "H148": "N97 1.05"}, "bader_charges_e": {"Ga85": 1.68, "N97": -1.39, "F145": -0.84, "H146": 0.49, "N147": -1.35, "H148": 0.54}, "gap_eV": {"r²SCAN+rVV10": 2.56, "HSE06-D3(BJ)": 3.57}, "dipole_e_Å": 0.45}, {"state": "the path's end", "is": "a minimum", "energy_eV": -1.24, "lengths_Å": {"Ga85–F145": 2.2, "N147–H146": 1.02, "N97–H148": 1.04, "F145–H146": 2.03, "N147–H148": 1.95, "N97–Ga85": 2.03}, "bonded_neighbours_Å": {"Ga85": "N79 1.93, N91 1.94, N81 2.01, N97 2.03, F145 2.20", "N97": "H98 1.02, H99 1.03, H148 1.04, Ga85 2.03", "F145": "Ga90 2.18, Ga85 2.20", "H146": "N147 1.02", "N147": "H150 1.01, H146 1.02, H149 1.02", "H148": "N97 1.04"}, "bader_charges_e": {"Ga85": 1.72, "N97": -1.37, "F145": -0.83, "H146": 0.46, "N147": -1.33, "H148": 0.51}, "gap_eV": {"r²SCAN+rVV10": 2.54, "HSE06-D3(BJ)": 3.54}, "dipole_e_Å": 0.59, "other_bonds_since_the_reactants": "Ga90–F145 formed"}, {"state": "the surface after the step", "is": "a minimum", "lengths_Å": {"Ga85–F145": 1.82}, "stiff_vibrations_per_cm": [3326], "bonded_neighbours_Å": {"Ga85": "F145 1.82, N79 1.92, N81 1.92, N91 1.93", "F145": "Ga85 1.82"}, "bader_charges_e": {"Ga85": 1.73, "F145": -0.77}, "gap_eV": {"r²SCAN+rVV10": 2.57, "HSE06-D3(BJ)": 3.57}, "band_edges_from_the_vacuum_eV": {"r²SCAN+rVV10": {"highest_filled": -5.39, "lowest_empty": -2.82}, "HSE06-D3(BJ)": {"highest_filled": -6.06, "lowest_empty": -2.48}}, "dipole_e_Å": 0.14}, {"state": "the first leaving gas", "is": "a molecule of NH₃", "lengths_Å": {"N97–H148": 1.01}, "stiff_vibrations_per_cm": [1662, 1662, 3443, 3565, 3565], "bonded_neighbours_Å": {"N97": "H148 1.01, H98 1.01, H99 1.01", "H148": "N97 1.01"}, "bader_charges_e": {"N97": -1.2, "H148": 0.39}, "homo_lumo_gap_eV": {"r²SCAN+rVV10": 6.21, "HSE06-D3(BJ)": 6.76}}, {"state": "the second leaving gas", "is": "a molecule of NH₃", "lengths_Å": {"N147–H146": 1.01}, "stiff_vibrations_per_cm": [1662, 1666, 3448, 3570, 3573], "bonded_neighbours_Å": {"H146": "N147 1.01", "N147": "H149 1.01, H150 1.01, H146 1.01"}, "bader_charges_e": {"H146": 0.4, "N147": -1.22}, "homo_lumo_gap_eV": {"r²SCAN+rVV10": 6.2, "HSE06-D3(BJ)": 6.75}}]}, "structures": {"about": "Positions in Å of the reacting groups and the atoms that hold them, with the vacuum along +z. The minima and saddles are r²SCAN+rVV10's. The slab is periodic in its plane, so two bonded atoms may be printed a cell apart.", "the path's start": "N79 -3.40 6.27 16.63; N81 -0.61 7.78 16.64; Ga85 -2.30 7.55 17.59; Ga90 -5.09 6.01 17.59; N91 -3.23 9.28 17.47; N97 -2.14 7.17 19.44; H98 -2.69 6.34 19.68; H99 -1.17 7.02 19.73; F145 -6.03 7.95 20.29; H146 -4.89 8.50 20.64; N147 -3.87 8.99 20.84; H148 -3.12 8.39 20.39; H149 -3.90 9.94 20.41; H150 -3.69 9.07 21.83", "saddle 1": "N79 -3.40 6.27 16.62; N81 -0.61 7.78 16.65; Ga85 -2.31 7.57 17.55; Ga90 -5.09 6.02 17.59; N91 -3.23 9.29 17.47; N97 -2.22 7.18 19.44; H98 -2.69 6.29 19.63; H99 -1.25 7.16 19.78; F145 -6.20 7.86 20.16; H146 -4.80 8.40 20.58; N147 -3.82 8.77 20.76; H148 -2.96 8.02 20.12; H149 -3.83 9.75 20.46; H150 -3.65 8.75 21.76", "saddle 2": "N79 -3.40 6.26 16.67; N81 -0.63 7.79 16.64; Ga85 -2.34 7.59 17.56; Ga90 -5.05 6.06 17.72; N91 -3.21 9.31 17.45; N97 -1.75 7.13 19.41; H98 -2.30 6.34 19.75; H99 -0.74 7.01 19.51; F145 -4.27 7.70 19.33; H146 -3.61 8.76 20.72; N147 -2.79 9.33 20.97; H148 -2.02 7.95 20.01; H149 -3.02 10.26 20.62; H150 -2.72 9.39 21.98", "the path's end": "N79 -3.40 6.25 16.67; N81 -0.65 7.80 16.66; Ga85 -2.38 7.58 17.64; Ga90 -5.04 6.06 17.76; N91 -3.21 9.33 17.46; N97 -1.57 7.17 19.45; H98 -2.00 6.33 19.83; H99 -0.54 7.18 19.51; F145 -4.02 7.45 19.11; H146 -3.69 8.62 20.73; N147 -2.97 9.30 20.97; H148 -1.91 7.95 20.05; H149 -3.31 10.19 20.58; H150 -2.94 9.41 21.98"}, "notes_on_the_results": {"doubts": ["At the path's start F145–H146 parted already. No saddle was located for that, and one may lie higher.", "One of the potential's lowest adsorbed complexes reacted as DFT relaxed it, by this step or another, so there may be a way with no barrier."]}, "run_times": ["search for the step's paths with the learned potential PET-MAD and D3(BJ) (150 atoms): 7,664 s on 16 vCPUs (AMD EPYC).", "starts for a second search with the learned potential PET-MAD and D3(BJ) (150 atoms): 478 s on 8 vCPUs (AMD EPYC).", "searches for saddles and their ends with a learned potential, and not DFT (150 atoms): 251 s on one shared H100.", "single points on a second search's paths with the learned potential PET-MAD and D3(BJ) (150 atoms): 557 s on 4 vCPUs (AMD EPYC).", "r²SCAN+rVV10 relaxation in VASP, with the learned potential PET-MAD choosing the steps, 13 runs (142 to 150 atoms): 541 to 2,855 s each on 32 vCPUs (AMD EPYC, Intel Xeon).", "r²SCAN+rVV10 single point in VASP, after a rough start in RPBE, 19 runs (142 to 150 atoms): 328 to 896 s each on 32 vCPUs (AMD EPYC, Intel Xeon).", "r²SCAN+rVV10 relaxation of a molecule in VASP, with the learned potential PET-MAD choosing the steps, 6 runs (2 to 4 atoms): 79 to 128 s each on 8 vCPUs (AMD EPYC, Intel Xeon).", "r²SCAN+rVV10 single point of a molecule in VASP, after a rough start in RPBE, 6 runs (2 to 4 atoms): 94 to 110 s each on 8 vCPUs (AMD EPYC, Intel Xeon).", "r²SCAN+rVV10 search for saddles and their ends in VASP, with the learned potential PET-MAD choosing the steps (150 atoms): 17,527 s on 32 vCPUs (AMD EPYC).", "search for the lowest product with the learned potential PET-MAD and D3(BJ), 2 runs (146 to 150 atoms): 334 to 474 s each on 16 vCPUs (AMD EPYC).", "first guesses at the step's saddles with the learned potential PET-MAD and D3(BJ) (146 atoms): 512 s on 16 vCPUs (AMD EPYC).", "relaxations with a learned potential, and not DFT (142 atoms): 20 s on one shared H100.", "checks of the proposed structures with the learned potential PET-MAD and D3(BJ) (146 atoms): 29 s on 8 vCPUs (AMD EPYC).", "relaxations with the learned potential PET-MAD and D3(BJ) (142 atoms): 47 s on 8 vCPUs (Intel Xeon).", "rev-vdW-DF2 single point of a molecule in VASP, after a rough start in RPBE, 4 runs (2 to 4 atoms): 31 to 34 s each on 8 vCPUs (AMD EPYC, Intel Xeon).", "RPBE single point of a molecule in VASP, after a rough start in RPBE, 4 runs (2 to 4 atoms): 18 to 21 s each on 8 vCPUs (AMD EPYC, Intel Xeon).", "HSE06-D3(BJ) single point of a molecule in VASP, after a rough start in RPBE, 4 runs (2 to 4 atoms): 22 to 30 s each on 8 vCPUs (AMD EPYC, Intel Xeon).", "rev-vdW-DF2 single point in VASP, after a rough start in RPBE, 8 runs (142 to 150 atoms): 355 to 501 s each on 16 vCPUs (AMD EPYC, Intel Xeon).", "RPBE single point in VASP, after a rough start in RPBE, 8 runs (142 to 150 atoms): 267 to 442 s each on 16 vCPUs (AMD EPYC).", "HSE06-D3(BJ) single point in VASP, after a rough start in RPBE, 8 runs (142 to 150 atoms): 690 to 1,840 s each on 32 vCPUs (AMD EPYC, Intel Xeon).", "r²SCAN+rVV10 force constants by finite differences in VASP, 8 runs (142 to 150 atoms): 5,580 to 23,611 s each on 32 vCPUs (AMD EPYC, Intel Xeon).", "r²SCAN+rVV10 force constants by finite differences in VASP, 4 runs (2 to 4 atoms): 263 to 507 s each on 8 vCPUs (AMD EPYC, Intel Xeon)."]}